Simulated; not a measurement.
{"material": "amorphous SiO₂/largely crystalline HfO₂ with an oxide layer of 50% Sm and 50% Te", "family": "dipole layers between amorphous silica and largely crystalline hafnia", "design": {"dopant": "Sm", "codopant": "Te", "share": 50}, "added_cations_1e14_per_cm2": {"Sm": 3.63, "Te": 3.63}, "method": "Learned potentials made this structure. NEP89 quenched the two films, and PET-MAD relaxed them, and then, with every mass set to 25 u, melted the middle of the stack at 5000 K, held it at 3200 K for 4.5 ps, cooled it to 1400 K in 9 ps and then to 100 K, and relaxed it. r²SCAN in our DFT code at 500 eV (PAW, Γ point, dipole correction) then relaxed it for up to 12 steps, towards 0.12 eV/Å. Atoms tagged 0 stayed where the potentials put them, and those tagged 2 moved as one body. The undoped stacks' and crystalline oxides' values were calculated beforehand in our DFT code, with the same PAW files. A threshold shift is the vacuum step of a blank, which is the same stack with a layer of HfO₂, less this stack's. The learned potential is poor for open 4f shells, so it melted Y in place of Sm, and only the DFT relaxation tells the two apart. There Sm is trivalent, with its 4f electrons held in the core, so their levels are left out of the gap.", "check_against_measurements": "This method missed its check: for six elements, differences between mean shifts were 0.32 V off, where 0.25 was allowed and predicting no change gives 0.44. That supports a large change's direction, and not its size. The other quantities are unchecked. No measured shift was compared for Sm. No measured shift was compared for Te.", "limits": "There is no silicon channel, gate metal or fixed charge, and the layer was put at the interface by hand. The potentials have no explicit long-range electrostatics. PET-MAD's energies favour large dipoles more than r²SCAN's do, so it probably exaggerates differences between layers. The slab's free faces can set its gap. The melt's height is fixed by an assumed volume for each oxide, which the added thickness mostly repeats.", "note": "This is one small glass. Its step scatters from glass to glass by 0.6 to 1.2 V, depending on the layer, so only the mean of many is a prediction. A state's shares are as our DFT code divides it among the atoms, and another division would give other shares.", "caution": "Some of these results are doubtful; see the notes after them.", "zero_of_the_shifts": "The blank only adds HfO₂ to HfO₂, which should shift nothing, yet its vacuum step lies 0.26 ± 0.05 V from that of the stack with no layer, for an unknown cause. So the zero of these shifts is unsure by about that much, and those from the blank were mostly more negative than the measured ones.", "threshold_shift_of_all_cells_V": {"mean": -0.492, "standard_error": 0.078, "cells": 128, "mean_from_the_stack_with_no_layer": -0.228}, "r2SCAN": {"vacuum_step_hafnia_less_silica_eV": -0.577, "slab_gap_eV": 3.805, "highest_filled_state_shares": {"Si": 0.0, "O": 0.95, "Hf": 0.03, "Te": 0.0, "Sm": 0.01}, "lowest_empty_state_shares": {"Si": 0.01, "O": 0.44, "Hf": 0.05, "Te": 0.49, "Sm": 0.02}, "threshold_shift_V": -0.274, "largest_force_left_eV_per_angstrom": 0.077, "dopants": {"Sm": {"effective_coordination_number": 5.2, "oxygen_bond_angstrom": 2.314, "share_of_its_oxygens_on_Si": 0.52, "share_of_its_oxygens_on_Hf": 0.43}, "Te": {"effective_coordination_number": 3.13, "oxygen_bond_angstrom": 1.905, "share_of_its_oxygens_on_Si": 0.46, "share_of_its_oxygens_on_Hf": 0.46}}, "Si_O_Si_bridges": 41, "oxygens_on_one_Si": 14, "O_O_bonds": 0}, "structure_from_the_learned_potentials": {"cell_angstrom": [10.5, 10.5, 30.0], "elements": "Si O Si O O O O O O Si O O O O Si Si O Si O Si O O O O Si O Si Si O O Si O O Si Si Si O O O Si O Si O O O Si Si Si Si O O O O O O O O O O O Si Si O O Si O O Si O O O O O O O Hf Hf O O Hf O O O Hf O O Hf O Hf O O Hf O Hf O O Hf Hf O O Hf O O Hf O O O O Hf Hf Hf O O O O O Hf O Hf O O O O O O O O Hf Hf O O O Hf Hf Hf O O O O O O Hf Hf O Te O O Sm O Te O O O O Te O O O O Sm Sm Sm O O Te O", "tags": "0001010000110101000111100111100111110110010100100001100100011101111000111121211111212121212121111122121121212222111221222221121112212212122212221111111111111111111111", "positions_angstrom": [[9.522, 5.212, 6.531], [1.116, 10.161, 7.742], [8.882, 2.516, 6.525], [1.903, 9.396, 11.603], [2.77, 6.05, 5.699], [8.517, 2.172, 11.952], [8.828, 3.955, 5.748], [6.67, 3.954, 9.097], [2.35, 8.626, 5.817], [1.227, 9.735, 6.152], [0.168, 8.12, 12.981], [8.944, 4.513, 13.201], [7.623, 1.512, 6.258], [4.649, 8.207, 10.248], [9.323, 7.994, 6.471], [3.368, 4.42, 9.265], [2.025, 3.406, 5.437], [4.542, 7.228, 8.982], [2.175, 1.933, 7.487], [2.782, 0.173, 11.167], [7.448, 10.479, 10.889], [0.708, 1.811, 9.594], [2.28, 1.705, 11.631], [5.944, 7.46, 8.163], [6.15, 8.318, 6.783], [4.172, 0.124, 11.932], [0.177, 7.583, 14.517], [9.929, 8.145, 9.543], [2.845, 0.288, 9.557], [8.635, 5.38, 7.899], [1.447, 2.0, 6.03], [6.414, 8.237, 16.154], [6.069, 2.244, 11.023], [5.336, 7.493, 15.165], [9.185, 3.682, 11.888], [1.335, 2.75, 10.762], [1.71, 0.561, 5.309], [4.221, 3.074, 9.515], [3.816, 7.865, 15.725], [3.375, 7.465, 6.267], [9.518, 6.581, 5.689], [7.18, 1.333, 11.83], [7.717, 8.217, 6.363], [4.241, 5.729, 9.594], [3.365, 7.484, 7.893], [2.111, 4.739, 6.413], [1.29, 7.916, 11.831], [8.258, 4.146, 8.874], [6.875, 0.624, 7.424], [3.033, 4.495, 7.708], [9.944, 7.774, 7.977], [6.41, 0.748, 13.073], [0.268, 3.288, 11.806], [5.924, 9.937, 6.876], [8.842, 2.826, 8.122], [10.023, 9.791, 9.866], [4.935, 7.755, 5.812], [0.576, 4.932, 6.911], [10.242, 9.147, 5.783], [0.513, 7.406, 10.464], [8.398, 9.857, 9.732], [5.758, 2.697, 9.482], [5.98, 1.523, 8.416], [8.288, 8.21, 9.921], [4.81, 4.494, 15.407], [8.845, 4.307, 10.391], [1.105, 8.656, 15.413], [1.67, 0.915, 8.64], [10.326, 1.927, 6.153], [8.086, 10.448, 8.269], [2.041, 4.087, 10.156], [2.409, 6.8, 12.262], [9.877, 4.034, 19.553], [6.708, 6.555, 18.893], [1.424, 4.683, 24.686], [1.326, 10.383, 19.11], [8.429, 6.128, 23.156], [0.722, 3.174, 15.16], [8.467, 9.024, 20.816], [10.15, 7.829, 20.501], [8.394, 4.874, 17.013], [6.689, 1.266, 19.062], [6.672, 2.292, 22.68], [10.296, 2.415, 20.595], [1.418, 2.24, 24.624], [8.204, 10.389, 17.127], [3.173, 3.536, 24.263], [1.356, 6.367, 21.045], [6.674, 3.542, 24.267], [1.483, 3.616, 20.898], [4.927, 9.934, 24.683], [3.111, 2.378, 20.507], [10.171, 7.535, 22.665], [3.163, 7.552, 20.585], [8.437, 1.396, 20.971], [10.114, 9.213, 18.922], [8.448, 10.413, 19.253], [5.092, 10.48, 19.135], [6.677, 10.262, 22.87], [8.43, 9.94, 24.681], [6.532, 2.486, 20.603], [3.177, 5.006, 22.871], [10.216, 1.198, 19.008], [6.707, 7.766, 20.487], [10.174, 10.262, 22.859], [4.748, 3.54, 20.521], [3.172, 2.285, 22.675], [8.419, 6.465, 20.948], [4.927, 0.877, 23.161], [10.177, 8.789, 24.249], [1.425, 0.874, 23.148], [10.166, 2.289, 22.669], [2.662, 3.507, 18.765], [3.202, 0.846, 19.127], [7.093, 4.05, 19.586], [8.425, 2.247, 24.632], [4.927, 6.125, 23.159], [5.46, 8.028, 13.672], [3.179, 8.788, 24.253], [6.687, 7.54, 22.674], [3.181, 7.534, 22.67], [3.179, 10.258, 22.862], [4.921, 4.686, 24.691], [1.056, 4.854, 17.274], [1.58, 8.878, 20.471], [1.427, 7.492, 24.618], [4.952, 1.065, 21.022], [1.241, 5.052, 19.384], [8.438, 5.377, 18.855], [8.437, 7.496, 24.631], [6.676, 5.013, 22.877], [4.429, 4.185, 16.974], [8.425, 0.881, 23.154], [1.426, 6.12, 23.152], [2.363, 3.545, 16.792], [4.92, 2.243, 24.636], [1.391, 1.048, 20.973], [4.932, 7.493, 24.629], [8.426, 4.691, 24.688], [10.176, 5.007, 22.867], [4.963, 6.41, 21.018], [6.682, 8.79, 24.259], [10.173, 3.536, 24.259], [1.428, 9.934, 24.674], [1.153, 1.319, 15.109], [5.197, 0.055, 17.078], [5.453, 3.282, 14.63], [5.648, 9.078, 11.892], [2.891, 1.663, 14.52], [6.711, 10.151, 16.044], [3.025, 6.29, 19.013], [3.792, 4.269, 12.477], [5.584, 5.902, 15.281], [4.635, 8.84, 20.238], [2.224, 5.023, 13.204], [2.425, 9.177, 17.777], [10.238, 6.514, 18.976], [9.294, 7.159, 15.127], [1.664, 1.509, 16.922], [4.469, 2.192, 13.071], [9.597, 4.973, 15.315], [5.035, 5.102, 19.05], [1.064, 6.188, 14.611], [3.157, 4.723, 15.01], [2.201, 7.679, 16.712], [6.758, 9.246, 19.079]]}, "structure_after_r2SCAN": {"cell_angstrom": [10.5, 10.5, 30.0], "elements": "Si O Si O O O O O O Si O O O O Si Si O Si O Si O O O O Si O Si Si O O Si O O Si Si Si O O O Si O Si O O O Si Si Si Si O O O O O O O O O O O Si Si O O Si O O Si O O O O O O O Hf Hf O O Hf O O O Hf O O Hf O Hf O O Hf O Hf O O Hf Hf O O Hf O O Hf O O O O Hf Hf Hf O O O O O Hf O Hf O O O O O O O O Hf Hf O O O Hf Hf Hf O O O O O O Hf Hf O Te O O Sm O Te O O O O Te O O O O Sm Sm Sm O O Te O", "tags": "0001010000110101000111100111100111110110010100100001100100011101111000111121211111212121212121111122121121212222111221222221121112212212122212221111111111111111111111", "positions_angstrom": [[9.522, 5.212, 6.531], [1.116, 10.161, 7.742], [8.882, 2.516, 6.525], [1.915, 9.46, 11.56], [2.77, 6.05, 5.699], [8.504, 2.252, 12.019], [8.828, 3.955, 5.748], [6.67, 3.954, 9.097], [2.35, 8.626, 5.817], [1.227, 9.735, 6.152], [0.1, 8.268, 12.907], [8.937, 4.656, 13.134], [7.623, 1.512, 6.258], [4.637, 8.211, 10.241], [9.323, 7.994, 6.471], [3.359, 4.427, 9.268], [2.025, 3.406, 5.437], [4.542, 7.228, 8.982], [2.175, 1.933, 7.487], [2.825, 0.211, 11.131], [7.522, 10.55, 10.901], [0.701, 1.806, 9.59], [2.304, 1.736, 11.59], [5.944, 7.46, 8.163], [6.15, 8.318, 6.783], [4.221, 0.165, 11.873], [0.057, 7.781, 14.461], [9.936, 8.169, 9.537], [2.876, 0.313, 9.52], [8.635, 5.38, 7.899], [1.447, 2.0, 6.03], [6.137, 8.509, 16.241], [6.092, 2.258, 11.018], [5.012, 7.698, 15.362], [9.196, 3.742, 11.887], [1.325, 2.765, 10.748], [1.71, 0.561, 5.309], [4.223, 3.09, 9.539], [3.55, 7.982, 16.08], [3.375, 7.465, 6.267], [9.518, 6.581, 5.689], [7.199, 1.375, 11.856], [7.717, 8.217, 6.363], [4.241, 5.732, 9.59], [3.365, 7.484, 7.893], [2.111, 4.739, 6.413], [1.267, 8.008, 11.816], [8.258, 4.146, 8.874], [6.875, 0.624, 7.424], [3.033, 4.495, 7.708], [9.944, 7.774, 7.977], [6.438, 0.788, 13.101], [0.265, 3.282, 11.81], [5.924, 9.937, 6.876], [8.842, 2.826, 8.122], [10.048, 9.815, 9.841], [4.935, 7.755, 5.812], [0.576, 4.932, 6.911], [10.242, 9.147, 5.783], [0.53, 7.436, 10.447], [8.422, 9.893, 9.742], [5.758, 2.698, 9.485], [5.98, 1.523, 8.416], [8.303, 8.246, 9.936], [4.618, 4.673, 15.469], [8.873, 4.312, 10.367], [0.919, 8.887, 15.379], [1.67, 0.915, 8.64], [10.326, 1.927, 6.153], [8.086, 10.448, 8.269], [2.006, 4.101, 10.116], [2.361, 6.903, 12.31], [9.494, 4.263, 19.6], [6.342, 6.803, 18.962], [1.008, 4.91, 24.762], [0.919, 10.603, 19.237], [8.013, 6.355, 23.232], [0.635, 3.374, 15.076], [8.05, 9.236, 20.892], [9.733, 8.038, 20.578], [8.043, 5.105, 17.068], [6.259, 1.497, 19.129], [6.256, 2.519, 22.756], [9.883, 2.644, 20.661], [1.001, 2.466, 24.699], [7.802, 10.628, 17.228], [2.757, 3.762, 24.338], [0.953, 6.566, 21.1], [6.258, 3.769, 24.342], [1.083, 3.833, 20.915], [4.511, 10.16, 24.758], [2.719, 2.616, 20.585], [9.755, 7.762, 22.741], [2.748, 7.781, 20.668], [8.031, 1.614, 21.032], [9.705, 9.444, 19.024], [8.031, 10.634, 19.341], [4.665, 10.71, 19.218], [6.261, 10.489, 22.945], [8.014, 10.167, 24.756], [6.134, 2.701, 20.682], [2.761, 5.233, 22.946], [9.84, 1.439, 19.067], [6.295, 7.987, 20.566], [9.758, 10.488, 22.935], [4.362, 3.762, 20.659], [2.756, 2.512, 22.751], [8.021, 6.684, 21.021], [4.511, 1.103, 23.236], [9.761, 9.016, 24.324], [1.009, 1.1, 23.224], [9.75, 2.516, 22.745], [2.376, 3.82, 18.822], [2.777, 1.098, 19.207], [6.72, 4.256, 19.663], [8.009, 2.474, 24.708], [4.511, 6.351, 23.235], [5.023, 8.216, 13.856], [2.762, 9.014, 24.329], [6.271, 7.767, 22.75], [2.764, 7.76, 22.746], [2.763, 10.485, 22.938], [4.505, 4.912, 24.766], [0.701, 5.04, 17.27], [1.164, 9.096, 20.576], [1.01, 7.719, 24.694], [4.54, 1.284, 21.092], [0.837, 5.281, 19.424], [8.045, 5.6, 18.913], [8.021, 7.723, 24.707], [6.26, 5.239, 22.953], [4.16, 4.296, 16.991], [8.009, 1.107, 23.23], [1.01, 6.346, 23.228], [2.089, 3.783, 16.838], [4.504, 2.469, 24.712], [0.977, 1.281, 21.059], [4.516, 7.72, 24.705], [8.01, 4.917, 24.763], [9.76, 5.233, 22.942], [4.536, 6.649, 21.086], [6.266, 9.017, 24.334], [9.756, 3.763, 24.334], [1.012, 10.16, 24.749], [1.002, 1.511, 15.093], [4.792, 0.254, 17.158], [5.338, 3.505, 14.689], [5.676, 9.027, 11.986], [2.738, 1.694, 14.48], [6.322, 10.422, 16.149], [2.578, 6.607, 19.017], [3.59, 4.365, 12.495], [5.346, 6.115, 15.447], [4.198, 9.073, 20.306], [2.058, 5.164, 13.229], [2.004, 9.438, 17.857], [9.844, 6.744, 19.025], [9.132, 7.39, 15.006], [1.456, 1.76, 16.902], [4.407, 2.3, 13.084], [9.39, 5.168, 15.389], [4.619, 5.308, 19.095], [0.954, 6.407, 14.628], [2.985, 4.907, 15.005], [1.817, 7.916, 16.838], [6.335, 9.487, 19.179]]}, "notes_on_the_results": {"known_limit": "Where our DFT code holds a lanthanide's 4f shell in the core, it uses pslibrary's PAW files with an added f projector. That projector was set by agreement with VASP, so a repeat in VASP isn't wholly independent. "}, "run_times": ["melt and quench of 2 cells with the learned potential PET-MAD, 64 runs (166 atoms): 2,149 to 7,914 s each on 4 vCPUs (AMD EPYC, Intel Xeon).", "r²SCAN relaxation in our DFT code, 128 runs (166 atoms): 129 to 959 s each on 16 vCPUs (AMD EPYC, Intel Xeon).", "HSE06 single point in our DFT code, 4 runs (166 atoms): 522 to 1,186 s each on 16 vCPUs (AMD EPYC, Intel Xeon)."]}